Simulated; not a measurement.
{"formula": "Y2Al", "space_group": "Cmcm", "property": "plasma frequency and Fermi velocity", "method": {"name": "r²SCAN", "program": "The DFT code and BoltzTraP2 26.3.1", "known_error": "In our tests on 28 metals, its plasma frequencies missed the measured ones by 13% in the median and were mostly too high, most of all in the magnets Fe and FeSn, at 1.7 and 2.6 times the measured."}, "notes": ["BoltzTraP2 interpolated the bands from 565 irreducible k-points. The sums over the Fermi surface are at 300 K, without spin–orbit coupling. The plasma frequency is Drude's, unscreened. All electrons are taken to have one mean free path λ, which isn't calculated. Correlations that make electrons heavier are left out."], "caution": "The crystal's structure or ground state is in some doubt; see the notes after the results.", "structure": {"cell": {"a": 3.754, "b": 16.453, "c": 5.173}, "sites": [["Y", "4c", 0, 0.0778, 0.25], ["Y", "4c", 0, 0.7748, 0.25], ["Al", "4c", 0, 0.4233, 0.25]], "relaxed_in": "r²SCAN", "starting_structure": "a calculated one from the Alexandria database"}, "values": {"plasma_frequency_eV": 3.35, "rms_fermi_velocity_1e5_m_per_s": 3.79, "resistivity_times_mean_free_path_1e-16_ohm_m2": 17.3, "lowest_plasma_frequency_eV": 2.51, "highest_plasma_frequency_eV": 3.86, "resistivity_times_mean_free_path_along_best_axis_1e-16_ohm_m2": 13.5, "resistivity_times_mean_free_path_along_worst_axis_1e-16_ohm_m2": 28.9}, "ground_state": {"method": "r²SCAN", "program": "dft", "energy_above_hull_meV_per_atom": 47, "magnetic_order": "none"}, "notes_on_the_results": {"notes": ["The plasma frequency is 3.86 eV along c, 3.53 along a and 2.51 along b, with a root mean square of 3.35. On their own k-mesh, these sums have 0.80 states per eV and atom at the Fermi level.", "The resistivity times λ is 13.5 × 10⁻¹⁶ Ω m² along c, 15.3 along a and 28.9 along b, with a harmonic mean of 17.3.", "The remaining notes are on the crystal's structure and ground state.", "The crystal lies 47 meV per atom above another structure of this formula, one from the Materials Project in space group Pnma."]}, "run_times": {"this_property": ["r²SCAN single point with band energies (6 atoms, 288 k-points, bands at 96 k-points): 13 s on 4 vCPUs (Intel Xeon).", "r²SCAN single point with band energies, 4 runs (6 atoms, 288 k-points): from 7 s to 15 s (both of those: bands at 320 k-points) on 16 vCPUs (Intel Xeon), summing to 46 s.", "BoltzTraP2, band interpolation and Boltzmann transport, 3 runs (6 atoms, 6 bands): from 3 s (96 irreducible k-points) to 4 s (565 irreducible k-points) on 4 vCPUs (Intel Xeon), summing to 10 s.", "Together these used 14 vCPU-minutes."]}}